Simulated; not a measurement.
{"series": "Binding of Cl⁻, to give In(III) with n × chloride, at a net charge of +3 − n", "what_changes": "the number of ligands, n", "about": "These values are gathered from the members' own records, and the series may have further members that aren't given here. A pair of members is compared in the methods that have both. The methods disagree on it if two put it in opposite orders, each by more than any stated margin, and it's otherwise too close to tell if one is within that margin. Signs are counted likewise. A percentage is null where the mean size is within the margin. Agreement between methods doesn't show that they're right.", "quantities": [{"quantity": "log₁₀ K of binding, with 12 outer waters", "methods_and_checks": ["Single points in def2-TZVPD and SMD water, with any CCSD(T) in a local approximation (DLPNO) and near its basis limit, on B3LYP-D4's structures and vibrations of the lowest forms that a learned potential proposed, at 25 °C. Any CCSD(T) has ωB97M-V's outer waters. All methods share their arrangements, which scatter by about 6 kJ/mol a solute, so small differences between members may be chance. Against 553 binding constants that were measured, or follow from measured constants, ωB97M-V's values with 12 outer waters were 2.5 powers of ten off on average (50% of their mean size), with a mean error of +1.8. The other methods' average misses were: PBE0-D3(BJ) 3.3, r²SCAN-D4 2.9, CCSD(T) 2.5 (on 131). Between like-charged cases that differ only in the ion or the ligand, the 2741 changes were off by 67% of their measured mean size, and 92% of the 1754 of a power of ten or more had the right sign. Within one oxidation state, the 2708 changes were off by 67% of their measured mean size, and 92% of the 1736 of a power of ten or more had the right sign. The check of ωB97M-V, whose marks were 2 powers of ten, 50% and 85%, was missed."], "members": [{"member": "n = 1", "note": "[In(H₂O)₆]³⁺ + Cl⁻ ⇌ [InCl(H₂O)₅]²⁺ + H₂O.", "ωB97M-V": 1.5, "PBE0-D3(BJ)": 1.1, "r²SCAN-D4": 1.1, "CCSD(T)": 3.2}, {"member": "n = 2", "note": "[InCl(H₂O)₅]²⁺ + Cl⁻ ⇌ [InCl₂(H₂O)₄]⁺ + H₂O.", "ωB97M-V": 5.0, "PBE0-D3(BJ)": 5.4, "r²SCAN-D4": 4.8, "CCSD(T)": 6.3}, {"member": "n = 3", "note": "[InCl₂(H₂O)₄]⁺ + Cl⁻ ⇌ [InCl₃(H₂O)₃] + H₂O.", "ωB97M-V": -4.1, "PBE0-D3(BJ)": -3.5, "r²SCAN-D4": -4.7, "CCSD(T)": -3.2}, {"member": "n = 4", "note": "[InCl₃(H₂O)₃] + Cl⁻ ⇌ [InCl₄(H₂O)₂]⁻ + H₂O.", "ωB97M-V": 1.6, "PBE0-D3(BJ)": 1.2, "r²SCAN-D4": 1.3, "CCSD(T)": 2.4}, {"member": "n = 5", "note": "[InCl₄(H₂O)₂]⁻ + Cl⁻ ⇌ [InCl₅(H₂O)]²⁻ + H₂O.", "ωB97M-V": -5.8, "PBE0-D3(BJ)": -5.9, "r²SCAN-D4": -7.2, "CCSD(T)": -5.4}, {"member": "n = 6", "note": "[InCl₅(H₂O)]²⁻ + Cl⁻ ⇌ [InCl₆]³⁻ + H₂O.", "ωB97M-V": -3.9, "PBE0-D3(BJ)": -4.8, "r²SCAN-D4": -5.6}], "agreement": {"margin": 0.5, "all methods": {"on_each_member's_sign": {"agree": 6, "disagree": 0}, "on_each_pair's_order": {"agree": 13, "disagree": 0, "too_close_to_tell": 2}}, "PBE0-D3(BJ) against ωB97M-V": {"on_each_member's_sign": {"agree": 6, "disagree": 0}, "on_each_pair's_order": {"agree": 13, "disagree": 0, "too_close_to_tell": 2}, "mean_difference": -0.133, "mean_absolute_difference_as_percent_of_the_mean_size": 12.8, "mean_absolute_difference_in_changes_between_members_as_percent_of_their_mean_size": 13.3}, "r²SCAN-D4 against ωB97M-V": {"on_each_member's_sign": {"agree": 6, "disagree": 0}, "on_each_pair's_order": {"agree": 13, "disagree": 0, "too_close_to_tell": 2}, "mean_difference": -0.767, "mean_absolute_difference_as_percent_of_the_mean_size": 21.0, "mean_absolute_difference_in_changes_between_members_as_percent_of_their_mean_size": 14.4}, "CCSD(T) against ωB97M-V": {"on_each_member's_sign": {"agree": 5, "disagree": 0}, "on_each_pair's_order": {"agree": 9, "disagree": 0, "too_close_to_tell": 1}, "mean_difference": 1.02, "mean_absolute_difference_as_percent_of_the_mean_size": 28.3, "mean_absolute_difference_in_changes_between_members_as_percent_of_their_mean_size": 11.4}}}, {"quantity": "log₁₀ K of binding, with no outer waters", "methods_and_checks": ["Single points in def2-TZVPD and SMD water, with any CCSD(T) in a local approximation (DLPNO) and near its basis limit, on B3LYP-D4's structures and vibrations of the lowest forms that a learned potential proposed, at 25 °C. Each species' form was chosen by ωB97M-V, allowing for outer waters, and so needn't be its lowest without them, or in another method. Against 553 binding constants that were measured, or follow from measured constants, ωB97M-V's values with no outer waters were 9.3 powers of ten off on average (185% of their mean size), with a mean error of +9.3. The other methods' average misses were: PBE0-D3(BJ) 10.0, r²SCAN-D4 10.1, LC-ωPBE-D3(BJ) 10.4, CCSD(T) 9.1 (on 188). Between like-charged cases that differ only in the ion or the ligand, the 2741 changes were off by 121% of their measured mean size, and 93% of the 1754 of a power of ten or more had the right sign. Within one oxidation state, the 2708 changes were off by 120% of their measured mean size, and 93% of the 1736 of a power of ten or more had the right sign. The check of ωB97M-V, whose marks were 2 powers of ten, 50% and 85%, was missed."], "members": [{"member": "n = 1", "note": "[In(H₂O)₆]³⁺ + Cl⁻ ⇌ [InCl(H₂O)₅]²⁺ + H₂O.", "ωB97M-V": 14.0, "PBE0-D3(BJ)": 14.8, "r²SCAN-D4": 14.7, "LC-ωPBE-D3(BJ)": 14.4, "CCSD(T)": 15.8}, {"member": "n = 2", "note": "[InCl(H₂O)₅]²⁺ + Cl⁻ ⇌ [InCl₂(H₂O)₄]⁺ + H₂O.", "ωB97M-V": 12.2, "PBE0-D3(BJ)": 13.0, "r²SCAN-D4": 12.8, "LC-ωPBE-D3(BJ)": 12.7, "CCSD(T)": 13.6}, {"member": "n = 3", "note": "[InCl₂(H₂O)₄]⁺ + Cl⁻ ⇌ [InCl₃(H₂O)₃] + H₂O.", "ωB97M-V": 9.3, "PBE0-D3(BJ)": 9.9, "r²SCAN-D4": 9.7, "LC-ωPBE-D3(BJ)": 9.6, "CCSD(T)": 10.3}, {"member": "n = 4", "note": "[InCl₃(H₂O)₃] + Cl⁻ ⇌ [InCl₄(H₂O)₂]⁻ + H₂O.", "ωB97M-V": 8.0, "PBE0-D3(BJ)": 8.5, "r²SCAN-D4": 8.3, "LC-ωPBE-D3(BJ)": 8.3, "CCSD(T)": 8.8}, {"member": "n = 5", "note": "[InCl₄(H₂O)₂]⁻ + Cl⁻ ⇌ [InCl₅(H₂O)]²⁻ + H₂O.", "ωB97M-V": 2.3, "PBE0-D3(BJ)": 2.7, "r²SCAN-D4": 2.5, "LC-ωPBE-D3(BJ)": 2.3, "CCSD(T)": 2.7}, {"member": "n = 6", "note": "[InCl₅(H₂O)]²⁻ + Cl⁻ ⇌ [InCl₆]³⁻ + H₂O.", "ωB97M-V": -1.2, "PBE0-D3(BJ)": -1.2, "r²SCAN-D4": -1.3, "LC-ωPBE-D3(BJ)": -1.5}], "agreement": {"margin": 0.5, "all methods": {"on_each_member's_sign": {"agree": 6, "disagree": 0}, "on_each_pair's_order": {"agree": 15, "disagree": 0}}, "PBE0-D3(BJ) against ωB97M-V": {"on_each_member's_sign": {"agree": 6, "disagree": 0}, "on_each_pair's_order": {"agree": 15, "disagree": 0}, "mean_difference": 0.517, "mean_absolute_difference_as_percent_of_the_mean_size": 6.6, "mean_absolute_difference_in_changes_between_members_as_percent_of_their_mean_size": 5.0}, "r²SCAN-D4 against ωB97M-V": {"on_each_member's_sign": {"agree": 6, "disagree": 0}, "on_each_pair's_order": {"agree": 15, "disagree": 0}, "mean_difference": 0.35, "mean_absolute_difference_as_percent_of_the_mean_size": 4.9, "mean_absolute_difference_in_changes_between_members_as_percent_of_their_mean_size": 5.0}, "LC-ωPBE-D3(BJ) against ωB97M-V": {"on_each_member's_sign": {"agree": 6, "disagree": 0}, "on_each_pair's_order": {"agree": 15, "disagree": 0}, "mean_difference": 0.2, "mean_absolute_difference_as_percent_of_the_mean_size": 3.8, "mean_absolute_difference_in_changes_between_members_as_percent_of_their_mean_size": 4.9}, "CCSD(T) against ωB97M-V": {"on_each_member's_sign": {"agree": 5, "disagree": 0}, "on_each_pair's_order": {"agree": 10, "disagree": 0}, "mean_difference": 1.08, "mean_absolute_difference_as_percent_of_the_mean_size": 11.8, "mean_absolute_difference_in_changes_between_members_as_percent_of_their_mean_size": 12.3}}}, {"quantity": "the product's shortest bond from the centre to that ligand, in Å", "methods_and_checks": ["B3LYP-D4 in C-PCM water, with no outer waters. Each species' form was chosen by ωB97M-V, allowing for outer waters, and so needn't be its lowest without them, or in another method."], "members": [{"member": "n = 1", "note": "In [InCl(H₂O)₅]²⁺.", "B3LYP-D4": 2.402}, {"member": "n = 2", "note": "In [InCl₂(H₂O)₄]⁺.", "B3LYP-D4": 2.428}, {"member": "n = 3", "note": "In [InCl₃(H₂O)₃].", "B3LYP-D4": 2.459}, {"member": "n = 4", "note": "In [InCl₄(H₂O)₂]⁻.", "B3LYP-D4": 2.485}, {"member": "n = 5", "note": "In [InCl₅(H₂O)]²⁻.", "B3LYP-D4": 2.514}, {"member": "n = 6", "note": "In [InCl₆]³⁻.", "B3LYP-D4": 2.591}]}]}